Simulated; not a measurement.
{"series": "Monolayers of α-In₂Se₃'s type, with X–In–Se–In–Te from the bottom", "what_changes": "the element X", "about": "These values are gathered from the members' own records, and the series may have further members that aren't given here. A pair of members is compared in the methods that have both. The methods disagree on it if two put it in opposite orders, each by more than any stated margin, and it's otherwise too close to tell if one is within that margin. Signs are counted likewise. A percentage is null where the mean size is within the margin. Agreement between methods doesn't show that they're right.", "quantities": [{"quantity": "the size of the polarisation, in pC/m", "methods_and_checks": ["Plane-wave PAW DFT in VASP, for free-standing layers with static nuclei, each in its method's own structure. Any values in HSE06 or the RPA are instead single points on the r²SCAN+rVV10 structures. Each layer's type of structure is assumed, and it may never have been made in that form. The cell is hexagonal, with 5 atoms. In the polar form the planes are stacked as AbBcA from the bottom, so that the lower metal is fourfold and the upper one sixfold, and reversal swaps those. The polar shift is the middle anion's height over the metals' mean. A metal counts as sixfold if its second distance to that anion is under 1.38 times its first, unless both metals' are over 1.3 times and they have slid over 0.3 of the lattice constant from the stacking AbCaB. The barrier is the top of the path over the polar form, with that form's lattice held. Polarisations, energies and gaps weren't checked against measurements. r²SCAN+rVV10's polar displacements are 21% off those measured in bulk crystals."], "members": [{"member": "In₂SeTe₂ (Te–In–Se–In–Te from the bottom)", "note": "In PBEsol and LDA its energies are single points with 18×18 k-points, which is finer than in most cases. Its own record lists a doubt.", "r²SCAN+rVV10": 9.93, "r²SCAN": 9.68, "PBEsol": 9.02, "LDA": 9.3, "HSE06": 10.14}, {"member": "In₂Se₂Te (Se–In–Se–In–Te from the bottom)", "note": "In r²SCAN+rVV10 and r²SCAN another form lies lower. Its two polarities differ, and r²SCAN+rVV10's barrier back is 70 meV. In r²SCAN+rVV10, r²SCAN, PBEsol and LDA its energies are single points with 18×18 k-points, which is finer than in most cases. In r²SCAN+rVV10, PBEsol, PBEsol with spin–orbit coupling and LDA a gap is under 0.15 eV, or closed. So small a gap is rough, since the k-mesh and the smearing can move it by a few hundredths of an eV or more. Its own record lists a doubt.", "r²SCAN+rVV10": 8.76, "r²SCAN": 8.5, "PBEsol": 7.45, "LDA": 7.56, "HSE06": 9.08}], "agreement": {"margin": 0.1, "all methods": {"on_each_member's_sign": {"agree": 2, "disagree": 0}, "on_each_pair's_order": {"agree": 1, "disagree": 0}}, "r²SCAN against r²SCAN+rVV10": {"on_each_member's_sign": {"agree": 2, "disagree": 0}, "on_each_pair's_order": {"agree": 1, "disagree": 0}, "mean_difference": -0.255, "mean_absolute_difference_as_percent_of_the_mean_size": 2.7, "mean_absolute_difference_in_changes_between_members_as_percent_of_their_mean_size": 0.9}, "PBEsol against r²SCAN+rVV10": {"on_each_member's_sign": {"agree": 2, "disagree": 0}, "on_each_pair's_order": {"agree": 1, "disagree": 0}, "mean_difference": -1.11, "mean_absolute_difference_as_percent_of_the_mean_size": 11.9, "mean_absolute_difference_in_changes_between_members_as_percent_of_their_mean_size": 34.2}, "LDA against r²SCAN+rVV10": {"on_each_member's_sign": {"agree": 2, "disagree": 0}, "on_each_pair's_order": {"agree": 1, "disagree": 0}, "mean_difference": -0.915, "mean_absolute_difference_as_percent_of_the_mean_size": 9.8, "mean_absolute_difference_in_changes_between_members_as_percent_of_their_mean_size": 48.7}, "HSE06 against r²SCAN+rVV10": {"on_each_member's_sign": {"agree": 2, "disagree": 0}, "on_each_pair's_order": {"agree": 1, "disagree": 0}, "mean_difference": 0.265, "mean_absolute_difference_as_percent_of_the_mean_size": 2.8, "mean_absolute_difference_in_changes_between_members_as_percent_of_their_mean_size": 9.4}}}, {"quantity": "the barrier to uniform reversal with the lattice held, in meV per cell", "methods_and_checks": ["Plane-wave PAW DFT in VASP, for free-standing layers with static nuclei, each in its method's own structure. Any values in HSE06 or the RPA are instead single points on the r²SCAN+rVV10 structures. Each layer's type of structure is assumed, and it may never have been made in that form. The cell is hexagonal, with 5 atoms. In the polar form the planes are stacked as AbBcA from the bottom, so that the lower metal is fourfold and the upper one sixfold, and reversal swaps those. The polar shift is the middle anion's height over the metals' mean. A metal counts as sixfold if its second distance to that anion is under 1.38 times its first, unless both metals' are over 1.3 times and they have slid over 0.3 of the lattice constant from the stacking AbCaB. The barrier is the top of the path over the polar form, with that form's lattice held. Polarisations, energies and gaps weren't checked against measurements. r²SCAN+rVV10's polar displacements are 21% off those measured in bulk crystals."], "members": [{"member": "In₂SeTe₂ (Te–In–Se–In–Te from the bottom)", "note": "In PBEsol and LDA its energies are single points with 18×18 k-points, which is finer than in most cases. Its own record lists a doubt.", "r²SCAN+rVV10": 104.4, "r²SCAN": 99.8, "PBEsol": 113.84, "LDA": 100.35, "HSE06": 111.08}, {"member": "In₂Se₂Te (Se–In–Se–In–Te from the bottom)", "note": "In r²SCAN+rVV10 and r²SCAN another form lies lower. Its two polarities differ, and r²SCAN+rVV10's barrier back is 70 meV. In r²SCAN+rVV10, r²SCAN, PBEsol and LDA its energies are single points with 18×18 k-points, which is finer than in most cases. In r²SCAN+rVV10, PBEsol, PBEsol with spin–orbit coupling and LDA a gap is under 0.15 eV, or closed. So small a gap is rough, since the k-mesh and the smearing can move it by a few hundredths of an eV or more. Its own record lists a doubt.", "r²SCAN+rVV10": 68.7, "r²SCAN": 106.68, "PBEsol": 69.6, "LDA": 63.76, "HSE06": 122.17}], "agreement": {"margin": 0.5, "all methods": {"on_each_member's_sign": {"agree": 2, "disagree": 0}, "on_each_pair's_order": {"agree": 0, "disagree": 1}}, "r²SCAN against r²SCAN+rVV10": {"on_each_member's_sign": {"agree": 2, "disagree": 0}, "on_each_pair's_order": {"agree": 0, "disagree": 1}, "mean_difference": 16.7, "mean_absolute_difference_as_percent_of_the_mean_size": 24.6, "mean_absolute_difference_in_changes_between_members_as_percent_of_their_mean_size": 119.3}, "PBEsol against r²SCAN+rVV10": {"on_each_member's_sign": {"agree": 2, "disagree": 0}, "on_each_pair's_order": {"agree": 1, "disagree": 0}, "mean_difference": 5.17, "mean_absolute_difference_as_percent_of_the_mean_size": 6.0, "mean_absolute_difference_in_changes_between_members_as_percent_of_their_mean_size": 23.9}, "LDA against r²SCAN+rVV10": {"on_each_member's_sign": {"agree": 2, "disagree": 0}, "on_each_pair's_order": {"agree": 1, "disagree": 0}, "mean_difference": -4.5, "mean_absolute_difference_as_percent_of_the_mean_size": 5.2, "mean_absolute_difference_in_changes_between_members_as_percent_of_their_mean_size": 2.5}, "HSE06 against r²SCAN+rVV10": {"on_each_member's_sign": {"agree": 2, "disagree": 0}, "on_each_pair's_order": {"agree": 0, "disagree": 1}, "mean_difference": 30.1, "mean_absolute_difference_as_percent_of_the_mean_size": 34.7, "mean_absolute_difference_in_changes_between_members_as_percent_of_their_mean_size": 131.1}}}, {"quantity": "the energy with sixfold metals and the middle anion centred (AbCaB) over the polar form's, on that form's lattice, in meV per cell", "methods_and_checks": ["Plane-wave PAW DFT in VASP, for free-standing layers with static nuclei, each in its method's own structure. Any values in HSE06 or the RPA are instead single points on the r²SCAN+rVV10 structures. Each layer's type of structure is assumed, and it may never have been made in that form. The cell is hexagonal, with 5 atoms. In the polar form the planes are stacked as AbBcA from the bottom, so that the lower metal is fourfold and the upper one sixfold, and reversal swaps those. The polar shift is the middle anion's height over the metals' mean. A metal counts as sixfold if its second distance to that anion is under 1.38 times its first, unless both metals' are over 1.3 times and they have slid over 0.3 of the lattice constant from the stacking AbCaB. The barrier is the top of the path over the polar form, with that form's lattice held. Polarisations, energies and gaps weren't checked against measurements. r²SCAN+rVV10's polar displacements are 21% off those measured in bulk crystals."], "members": [{"member": "In₂SeTe₂ (Te–In–Se–In–Te from the bottom)", "note": "In PBEsol and LDA its energies are single points with 18×18 k-points, which is finer than in most cases. Its own record lists a doubt.", "r²SCAN+rVV10": 341.9, "r²SCAN": 419.43, "PBEsol": 310.04, "LDA": 275.26, "HSE06": 466.27}, {"member": "In₂Se₂Te (Se–In–Se–In–Te from the bottom)", "note": "In r²SCAN+rVV10 and r²SCAN another form lies lower. Its two polarities differ, and r²SCAN+rVV10's barrier back is 70 meV. In r²SCAN+rVV10, r²SCAN, PBEsol and LDA its energies are single points with 18×18 k-points, which is finer than in most cases. In r²SCAN+rVV10, PBEsol, PBEsol with spin–orbit coupling and LDA a gap is under 0.15 eV, or closed. So small a gap is rough, since the k-mesh and the smearing can move it by a few hundredths of an eV or more. Its own record lists a doubt.", "r²SCAN+rVV10": 200.56, "r²SCAN": 270.52, "PBEsol": 162.04, "LDA": 122.21, "HSE06": 320.85}], "agreement": {"margin": 0.5, "all methods": {"on_each_member's_sign": {"agree": 2, "disagree": 0}, "on_each_pair's_order": {"agree": 1, "disagree": 0}}, "r²SCAN against r²SCAN+rVV10": {"on_each_member's_sign": {"agree": 2, "disagree": 0}, "on_each_pair's_order": {"agree": 1, "disagree": 0}, "mean_difference": 73.7, "mean_absolute_difference_as_percent_of_the_mean_size": 27.2, "mean_absolute_difference_in_changes_between_members_as_percent_of_their_mean_size": 5.4}, "PBEsol against r²SCAN+rVV10": {"on_each_member's_sign": {"agree": 2, "disagree": 0}, "on_each_pair's_order": {"agree": 1, "disagree": 0}, "mean_difference": -35.2, "mean_absolute_difference_as_percent_of_the_mean_size": 13.0, "mean_absolute_difference_in_changes_between_members_as_percent_of_their_mean_size": 4.7}, "LDA against r²SCAN+rVV10": {"on_each_member's_sign": {"agree": 2, "disagree": 0}, "on_each_pair's_order": {"agree": 1, "disagree": 0}, "mean_difference": -72.5, "mean_absolute_difference_as_percent_of_the_mean_size": 26.7, "mean_absolute_difference_in_changes_between_members_as_percent_of_their_mean_size": 8.3}, "HSE06 against r²SCAN+rVV10": {"on_each_member's_sign": {"agree": 2, "disagree": 0}, "on_each_pair's_order": {"agree": 1, "disagree": 0}, "mean_difference": 122.0, "mean_absolute_difference_as_percent_of_the_mean_size": 45.1, "mean_absolute_difference_in_changes_between_members_as_percent_of_their_mean_size": 2.9}}}, {"quantity": "the polar shift, in Å", "methods_and_checks": ["Plane-wave PAW DFT in VASP, for free-standing layers with static nuclei, each in its method's own structure. Any values in HSE06 or the RPA are instead single points on the r²SCAN+rVV10 structures. Each layer's type of structure is assumed, and it may never have been made in that form. The cell is hexagonal, with 5 atoms. In the polar form the planes are stacked as AbBcA from the bottom, so that the lower metal is fourfold and the upper one sixfold, and reversal swaps those. The polar shift is the middle anion's height over the metals' mean. A metal counts as sixfold if its second distance to that anion is under 1.38 times its first, unless both metals' are over 1.3 times and they have slid over 0.3 of the lattice constant from the stacking AbCaB. The barrier is the top of the path over the polar form, with that form's lattice held. Polarisations, energies and gaps weren't checked against measurements. r²SCAN+rVV10's polar displacements are 21% off those measured in bulk crystals."], "members": [{"member": "In₂SeTe₂ (Te–In–Se–In–Te from the bottom)", "note": "In PBEsol and LDA its energies are single points with 18×18 k-points, which is finer than in most cases. Its own record lists a doubt.", "r²SCAN+rVV10": 0.452, "r²SCAN": 0.453, "PBEsol": 0.472, "LDA": 0.471}, {"member": "In₂Se₂Te (Se–In–Se–In–Te from the bottom)", "note": "In r²SCAN+rVV10 and r²SCAN another form lies lower. Its two polarities differ, and r²SCAN+rVV10's barrier back is 70 meV. In r²SCAN+rVV10, r²SCAN, PBEsol and LDA its energies are single points with 18×18 k-points, which is finer than in most cases. In r²SCAN+rVV10, PBEsol, PBEsol with spin–orbit coupling and LDA a gap is under 0.15 eV, or closed. So small a gap is rough, since the k-mesh and the smearing can move it by a few hundredths of an eV or more. Its own record lists a doubt.", "r²SCAN+rVV10": 0.436, "r²SCAN": 0.437, "PBEsol": 0.461, "LDA": 0.459}], "agreement": {"margin": 0.01, "all methods": {"on_each_member's_sign": {"agree": 2, "disagree": 0}, "on_each_pair's_order": {"agree": 1, "disagree": 0}}, "r²SCAN against r²SCAN+rVV10": {"on_each_member's_sign": {"agree": 2, "disagree": 0}, "on_each_pair's_order": {"agree": 1, "disagree": 0}, "mean_difference": 0.001, "mean_absolute_difference_as_percent_of_the_mean_size": 0.2, "mean_absolute_difference_in_changes_between_members_as_percent_of_their_mean_size": 0.0}, "PBEsol against r²SCAN+rVV10": {"on_each_member's_sign": {"agree": 2, "disagree": 0}, "on_each_pair's_order": {"agree": 1, "disagree": 0}, "mean_difference": 0.0225, "mean_absolute_difference_as_percent_of_the_mean_size": 5.1, "mean_absolute_difference_in_changes_between_members_as_percent_of_their_mean_size": 31.3}, "LDA against r²SCAN+rVV10": {"on_each_member's_sign": {"agree": 2, "disagree": 0}, "on_each_pair's_order": {"agree": 1, "disagree": 0}, "mean_difference": 0.021, "mean_absolute_difference_as_percent_of_the_mean_size": 4.7, "mean_absolute_difference_in_changes_between_members_as_percent_of_their_mean_size": 25.0}}}, {"quantity": "the gap, in eV", "methods_and_checks": ["Plane-wave PAW DFT in VASP, for free-standing layers with static nuclei, each in its method's own structure. Any values in HSE06 or the RPA are instead single points on the r²SCAN+rVV10 structures. Each layer's type of structure is assumed, and it may never have been made in that form. The cell is hexagonal, with 5 atoms. In the polar form the planes are stacked as AbBcA from the bottom, so that the lower metal is fourfold and the upper one sixfold, and reversal swaps those. The polar shift is the middle anion's height over the metals' mean. A metal counts as sixfold if its second distance to that anion is under 1.38 times its first, unless both metals' are over 1.3 times and they have slid over 0.3 of the lattice constant from the stacking AbCaB. The barrier is the top of the path over the polar form, with that form's lattice held. Polarisations, energies and gaps weren't checked against measurements. r²SCAN+rVV10's polar displacements are 21% off those measured in bulk crystals."], "members": [{"member": "In₂SeTe₂ (Te–In–Se–In–Te from the bottom)", "note": "In PBEsol and LDA its energies are single points with 18×18 k-points, which is finer than in most cases. Its own record lists a doubt.", "r²SCAN+rVV10": 1.237, "r²SCAN": 1.266, "PBEsol": 0.891, "PBEsol with spin–orbit coupling": 0.653, "LDA": 0.854, "HSE06": 1.515}, {"member": "In₂Se₂Te (Se–In–Se–In–Te from the bottom)", "note": "In r²SCAN+rVV10 and r²SCAN another form lies lower. Its two polarities differ, and r²SCAN+rVV10's barrier back is 70 meV. In r²SCAN+rVV10, r²SCAN, PBEsol and LDA its energies are single points with 18×18 k-points, which is finer than in most cases. In r²SCAN+rVV10, PBEsol, PBEsol with spin–orbit coupling and LDA a gap is under 0.15 eV, or closed. So small a gap is rough, since the k-mesh and the smearing can move it by a few hundredths of an eV or more. Its own record lists a doubt.", "r²SCAN+rVV10": 0.139, "r²SCAN": 0.174, "PBEsol": -0.009, "PBEsol with spin–orbit coupling": 0.015, "LDA": -0.015, "HSE06": 0.418}], "agreement": {"margin": 0.02, "all methods": {"on_each_member's_sign": {"agree": 1, "disagree": 0, "too_close_to_tell": 1}, "on_each_pair's_order": {"agree": 1, "disagree": 0}}, "r²SCAN against r²SCAN+rVV10": {"on_each_member's_sign": {"agree": 2, "disagree": 0}, "on_each_pair's_order": {"agree": 1, "disagree": 0}, "mean_difference": 0.032, "mean_absolute_difference_as_percent_of_the_mean_size": 4.7, "mean_absolute_difference_in_changes_between_members_as_percent_of_their_mean_size": 0.5}, "PBEsol against r²SCAN+rVV10": {"on_each_member's_sign": {"agree": 1, "disagree": 0, "too_close_to_tell": 1}, "on_each_pair's_order": {"agree": 1, "disagree": 0}, "mean_difference": -0.247, "mean_absolute_difference_as_percent_of_the_mean_size": 35.9, "mean_absolute_difference_in_changes_between_members_as_percent_of_their_mean_size": 18.0}, "PBEsol with spin–orbit coupling against r²SCAN+rVV10": {"on_each_member's_sign": {"agree": 1, "disagree": 0, "too_close_to_tell": 1}, "on_each_pair's_order": {"agree": 1, "disagree": 0}, "mean_difference": -0.354, "mean_absolute_difference_as_percent_of_the_mean_size": 51.5, "mean_absolute_difference_in_changes_between_members_as_percent_of_their_mean_size": 41.9}, "LDA against r²SCAN+rVV10": {"on_each_member's_sign": {"agree": 1, "disagree": 0, "too_close_to_tell": 1}, "on_each_pair's_order": {"agree": 1, "disagree": 0}, "mean_difference": -0.269, "mean_absolute_difference_as_percent_of_the_mean_size": 39.0, "mean_absolute_difference_in_changes_between_members_as_percent_of_their_mean_size": 20.9}, "HSE06 against r²SCAN+rVV10": {"on_each_member's_sign": {"agree": 2, "disagree": 0}, "on_each_pair's_order": {"agree": 1, "disagree": 0}, "mean_difference": 0.278, "mean_absolute_difference_as_percent_of_the_mean_size": 40.5, "mean_absolute_difference_in_changes_between_members_as_percent_of_their_mean_size": 0.1}}}]}